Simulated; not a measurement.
{"formula": "Rb2KCrF6", "space_group": "Fm-3m", "property": "dielectric response", "method": {"name": "r²SCAN+U (U = 1 eV on Cr) finite displacements for the vibrations and the Born charges, by forces and Berry phases, and HSE06 perturbation theory for the electronic permittivity, at 0 K, in its magnetic order", "program": "dft", "known_error": "In our tests of this method on magnetic insulators in which HSE06 gave a value, most of them with a U, the electronic permittivity was typically 5% from the measured one (12 crystals, whose mean errors reached 10%), and the static one typically 7% (15, many measured at room temperature, whose mean errors reached 21%)."}, "notes": ["Perturbation theory here doesn't take r²SCAN with spin, so the electronic permittivity is HSE06's, on the same structure.", "The indices and the reflectance, at normal incidence, hold well below the gap and above the vibrations, and the polarisability is by Clausius and Mossotti's relation.", "Tensors have x along a and y in the plane of a and b, and a Born tensor is that of the atom at its site's listed position, with a row for each direction of the field.", "The listed frequencies are harmonic, at Γ and transverse, with each degenerate set given once, and a negative one is imaginary. Stability away from Γ wasn't calculated.", "The remaining notes are on the crystal's structure and ground state.", "In our tests on five chlorides and bromides, the gap in r²SCAN with a U was up to 1.5 eV too narrow. We have tested no fluoride, whose gap may be several eV too narrow.", "r²SCAN+U can choose the wrong magnetic order, or give one to a crystal that really has none."], "caution": "Some of these results are doubtful; see the notes after them.", "values": {"static_permittivity": null, "electronic_permittivity": 2.08, "ionic_permittivity": null, "refractive_index": 1.44, "principal_refractive_indices": [1.442, 1.442, 1.442], "birefringence": 0.0, "reflectance_below_the_gap": 0.033, "electronic_polarisability_Å3_per_formula_unit": 10.8, "static_permittivity_tensor": null, "electronic_permittivity_tensor": [[2.08, 0, 0], [0, 2.08, 0], [0, 0, 2.08]], "born_charges_e": [{"site": "Rb", "mean": 1.22}, {"site": "K", "mean": 1.27}, {"site": "Cr", "mean": 2.87}, {"site": "F", "mean": -1.1, "tensor": [[-1.71, 0, 0], [0, -0.79, 0], [0, 0, -0.79]]}], "infrared_active_frequencies_cm-1": [70, 183, 302, 530], "permittivity_that_each_adds": null, "other_optical_frequencies_cm-1": [-46, 65, 174, 237, 458, 553], "highest_polar_longitudinal_frequency_cm-1": 596}, "structure": {"cell": {"a": 8.814}, "sites": [["Rb", "8c", 0.25, 0.25, 0.25], ["K", "4a", 0, 0, 0], ["Cr", "4b", 0.5, 0.5, 0.5], ["F", "24e", 0.2829, 0, 0]], "relaxed_in": "r²SCAN+U (U = 1 eV on Cr)", "starting_structure": "a measured one from the Crystallography Open Database"}, "ground_state": {"method": "r²SCAN+U", "program": "dft", "energy_above_hull_meV_per_atom": 0, "magnetic_order": "ferromagnetic", "kind_of_order_is_decided_in_this_method": false}, "notes_on_the_results": {"notes": ["The static permittivity is too unsure to count as a result. A vibration at Γ is imaginary, at 46i cm⁻¹, so in r²SCAN+U the crystal would distort, unless zero-point motion or heat holds it. The ions' response holds only at a minimum. Moving the atoms along the vibration at 46i cm⁻¹ would lower the space group to I4/m, R-3 or C2/m, or further, depending on how its components are combined. As calculated, the static permittivity would be 8.16.", "The lowest optical vibration's kinetic energy is 100% F, and the highest one's 100% F.", "The structure's symmetry forbids piezoelectricity.", "For comparison, the crystal was relaxed again and calculated wholly in PBEsol, with a U of 2.8 eV on Cr. Its volume there is 0.4% smaller. Its gap on the k-mesh is then 3.80 eV. That gives a mean electronic permittivity of 2.25 and no firm static one, with the lowest vibration at 56i cm⁻¹. That relaxation, and any run in PBEsol with phonons or Berry phases, count in this record's times, but not in its values.", "The remaining notes are on the crystal's structure and ground state.", "The magnetic order is undecided, since the lowest states are too close to rank with confidence."]}, "run_times": {"this_property": ["r²SCAN+U finite-difference Γ-point phonons with their ground state (10 atoms, 4×4×4 k-mesh, spin-polarised): 30 s on 16 vCPUs (Intel Xeon).", "r²SCAN+U single point with Berry-phase polarisation, 7 runs (10 atoms, 4×4×4 k-mesh, spin-polarised): 7 to 16 s each on 4 vCPUs (AMD EPYC), summing to 77 s.", "HSE06 single point (10 atoms, 16 k-points, spin-polarised): 8 s on 16 vCPUs (AMD EPYC).", "HSE06 DFPT permittivity and Born charges with their ground state (10 atoms, 16 k-points, further k-points of its own for the field's response, spin-polarised): 79 s on 16 vCPUs (AMD EPYC).", "PBEsol+U single point, 2 runs (10 atoms, spin-polarised): 6 s (4×4×4 k-mesh) and 10 s (6×6×6 k-mesh) on 4 vCPUs (AMD EPYC).", "PBEsol+U relaxation (10 atoms, 4×4×4 k-mesh, spin-polarised, 5 steps): 10 s on 4 vCPUs (AMD EPYC).", "PBEsol+U single point with band energies, 2 runs (10 atoms, 6×6×6 k-mesh, spin-polarised): 13 s (bands at 32 k-points) and 16 s (bands at 17 k-points) on 4 vCPUs (AMD EPYC).", "PBEsol+U DFPT Γ-point phonons, permittivity and Born charges with their ground state (10 atoms, 4×4×4 k-mesh, further k-points of its own for the field's response, spin-polarised): 21 s on 16 vCPUs (AMD EPYC).", "Together these used 46 vCPU-minutes."]}}